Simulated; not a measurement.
{"formula": "SrAg(CO3)2", "space_group": "C2/c", "property": "a calculation that gave no result", "of": {"calculation": "magnetocrystalline anisotropy", "settings": {"functional": "r2SCAN", "self-consistent": false}}, "method": {"name": "magnetocrystalline anisotropy, for the crystal as relaxed in r²SCAN", "program": "dft"}, "notes": ["The remaining notes are on the crystal's structure and ground state.", "r²SCAN can choose the wrong magnetic order, or give one to a crystal that really has none."], "caution": "The crystal's structure or ground state is in some doubt; see the notes after the results.", "structure": {"cell": {"a": 7.885, "b": 10.71, "c": 6.929, "beta": 111.9}, "sites": [["Ag", "4e", 0, 0.1122, 0.25], ["Sr", "4e", 0, 0.5885, 0.25], ["C", "8f", 0.2487, 0.3484, 0.2832], ["O", "8f", 0.1243, 0.3987, 0.1281], ["O", "8f", 0.1477, 0.076, 0.5754], ["O", "8f", 0.2281, 0.2694, 0.7013]], "relaxed_in": "r²SCAN", "starting_structure": "a calculated one from the Alexandria database"}, "ground_state": {"method": "r²SCAN", "program": "dft", "energy_above_hull_meV_per_atom": 69, "magnetic_order": "antiferromagnetic"}, "notes_on_the_results": {"notes": ["The anisotropy is not settled, since second variation couldn't be solved, and self-consistent runs alone aren't made for an order of so low a symmetry. The finest k-mesh has 64 points, with a smearing of 0.05 eV.", "The remaining notes are on the crystal's structure and ground state.", "Started from a learned potential's guess instead, DFT relaxes the crystal into another form, with space group C2/c and 13.14 Å³ per atom, which is 36 meV per atom lower, and which the energy above the hull doesn't count.", "In r²SCAN, a gap as narrow as this crystal's is often half the real one, or less."]}, "run_times": {"this_calculation": ["r²SCAN single point with force-theorem magnetic anisotropy, stopped by an error (20 atoms, 4×4×4 k-mesh, spin-polarised): 62 s on 16 vCPUs (AMD EPYC).", "r²SCAN single point (20 atoms, 4×4×4 k-mesh, spin-polarised): 42 s on 16 vCPUs (AMD EPYC).", "pymatgen, Ewald sums of magnetic dipoles: 1 s on 4 vCPUs (AMD EPYC).", "Together these used 28 vCPU-minutes."]}}